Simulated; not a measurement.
{"formula": "BaLaGe", "space_group": "P4/nmm", "property": "orbital make-up of the electronic states", "method": {"name": "r²SCAN, with Löwdin's projections of the states", "program": "our DFT code", "known_error": "In our tests on 61 crystals, our DFT code and VASP agreed within 0.05 eV on a centre and 1 point on a share nine times in ten, but another choice of orbitals often changes a share by 10 to 60% of itself, and typically moves a centre by 0.1 eV, or by 0.3 for an early metal's d and 0.7 for a metal's p."}, "notes": ["Our DFT code projects the states on free atoms' orbitals, made orthogonal by Löwdin's method, and our own script averages over energy, so counts and shares are approximate.", "A shell's centre is the mean energy of the middle 80% of its filled states, over all its element's atoms, and its marks are the means around their 10% and 90% points. Its count includes its share of the bonds, so a formally empty shell has one too.", "Energies are from the Fermi level, and states are counted down to −12 eV, or −17 for Ba 5p, La 5d, Ge 4s and Ge 4p. A shell may have gaps between its marks, so its centre is a mean and needn't be a level. Weight in a distant band can pull a mark far out, and the centre too.", "Densities of states are of both spins, and are converged to about 5%, except beside narrow peaks and in dips. Those at the Fermi level are averaged over about 0.1 eV, so beside a steep edge they take in its tail.", "The rest of the states lies in shells that aren't named, such as most elements' outer s, or in no orbital, as between the atoms. Most metals' empty p shells aren't projected on, so their neighbours' counts and shares take in part of that weight.", "The empty d shell of Ba is projected on for the shares, and not for the counts.", "The d shells of Ba and La are wide enough to take in part of the neighbours' states, so their weight in the filled states and at the Fermi level can be too high.", "The f shell of La is empty in the free atom, so its count is mixed in from other states, and its weight in the filled states and at the Fermi level depends much on the projection.", "These states are calculated without spin–orbit coupling, which would split Ba 5p.", "The remaining notes are on the crystal's structure and ground state.", "r²SCAN can give a metal moments that are too large, or that the real one lacks, and can choose the wrong order."], "caution": "The crystal's structure or ground state is in some doubt; see the notes after the results.", "structure": {"origin_choice": 2, "cell": {"a": 4.942, "c": 8.691}, "sites": [["Ba", "2c", 0.25, 0.25, 0.3669], ["La", "2a", 0.75, 0.25, 0], ["Ge", "2c", 0.25, 0.25, 0.764]], "relaxed_in": "r²SCAN", "starting_structure": "a calculated one from the Alexandria database"}, "values": {"filled_shells": {"Ba 5p": {"electrons_per_atom": 5.9, "centre_eV": -14.2, "lower_mark_eV": -14.4, "upper_mark_eV": -14.0}, "La 5d": {"electrons_per_atom": 2.3, "centre_eV": -1.49, "lower_mark_eV": -5.4, "upper_mark_eV": -0.2}, "La 4f": {"electrons_per_atom": 0.2, "centre_eV": -0.89, "lower_mark_eV": -2.7, "upper_mark_eV": -0.1}, "Ge 4s": {"electrons_per_atom": 1.5, "centre_eV": -7.55, "lower_mark_eV": -7.8, "upper_mark_eV": -7.1}, "Ge 4p": {"electrons_per_atom": 3.6, "centre_eV": -1.39, "lower_mark_eV": -2.2, "upper_mark_eV": -0.6}}, "states_at_the_fermi_level_per_eV_per_atom": 0.38, "mean_states_per_eV_per_atom_in_ranges_from_the_fermi_level": {"−1.5 to 0 eV": 0.96, "−0.3 to 0 eV": 0.79, "0 to 0.3 eV": 0.35, "0 to 1.5 eV": 0.97}, "shares_at_the_fermi_level_percent": {"La 5d": 50, "Ba 5d": 21, "Ge 4p": 15, "La 4f": 5, "Ge 4s": 1, "the rest": 8}, "states_at_the_fermi_level_per_eV_per_atom_of_its_element": {"Ba 5d": 0.24, "La 5d": 0.57, "La 4f": 0.055, "Ge 4s": 0.014, "Ge 4p": 0.18}}, "ground_state": {"method": "r²SCAN", "program": "our DFT code", "energy_above_hull_meV_per_atom": 67, "magnetic_order": "antiferromagnetic", "kind_of_order_is_decided_in_this_method": false}, "notes_on_the_results": {"notes": ["Within 1.5 eV of the Fermi level the density of states, per eV and atom and averaged over about 0.1 eV, is highest (1.69) at −1.40 eV. It stays above half of that from −1.93 to −0.88 eV, which reaches beyond those 1.5 eV. Within 1.5 eV of the Fermi level it is lowest (0.28) at +0.10 eV.", "The remaining notes are on the crystal's structure and ground state.", "The crystal's relaxation began in space group Pmmn with 6 atoms in the primitive cell, and ended within 0.03 Å of the higher symmetry of space group P4/nmm.", "The magnetic order is undecided, since the lowest states are too close to rank with confidence."]}, "run_times": {"this_property": ["Our DFT code, r²SCAN single point with density of states, 2 runs (12 atoms, 147 k-points, 676-point k-mesh for the density of states, spin-polarised): 68 to 74 s each on 16 vCPUs (AMD EPYC).", "Of these, the runs added for the analysis of the shells (methods run: r²SCAN) used 20 vCPU-minutes.", "Of these, the runs added for the analysis of the Fermi level (methods run: r²SCAN) used 18 vCPU-minutes.", "A calculation may also rest on runs that weren't added for it."]}}